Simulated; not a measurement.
{"material": "amorphous La₂Si₂O₇ on 3C-SiC", "family": "amorphous insulators on silicon, germanium and other cubic channels", "design": {"channel": "3C-SiC", "host": "La", "guest": "Si", "share": 0.5, "nitrogen": 0}, "what": "one periodic stack of amorphous La₂Si₂O₇ and 3C-SiC(001), with two interfaces", "formula": "La14C60O69Si84", "method": "A stack is periodic, with two abrupt interfaces on 3C-SiC(001), and has no native oxide, interlayer, hydrogen or fixed charge. Both of the channel's faces end in Si. The insulator has just enough extra anions to take the electrons of the faces' cut bonds. The insulator was melted and quenched between the faces by the learned potential PET-MAD, with every mass set to 25 u, under restraints that keep the channel whole, its back bonds free of anions, the anions apart and the film unpolarised. Then r²SCAN relaxed it for up to about eight steps at one k-point, with the channel's inner planes held, and lined up the two sides by the potentials at their atoms. The insulator's edges are medians over 6 cells of the glass alone, which PET-MAD quenched and r²SCAN relaxed. They are from PBE0 with 1/ε∞ of exact exchange, in one snapshot of PET-MAD's zero-point and 300 K vibrations. The channel's edges are HSE06's at r²SCAN's lattice, with the valence edge raised as spin–orbit coupling raises r²SCAN's. The code is our DFT code, but for the channel's lattice and spin–orbit shift and the glass's ε∞, which are VASP's.", "check_against_measurements": {"summary": "This method failed its check, against internal photoemission from one group on 12 channels and photoemission from seven groups on silicon. Between channels, a change in the insulator's conduction edge over the channel's valence edge was 0.68 eV off (root mean square), where 0.5 was allowed and predicting no change gives 0.70. A change of insulator was 0.69 eV off for electrons, against 0.64, and 0.87 for holes, against 0.92. Without silica, both were about twice as far off as predicting no change. Against internal photoemission, the conduction edges of insulators other than silica lay 0.5 eV too low on silicon, on average, and 0.5 eV too high on germanium. Barriers for holes were 0.7 eV too high on average, and Al₂O₃'s and HfO₂'s on silicon 0.9 to 2.3 eV too high. Nine of the alloy channels weren't compared, SiGe among them. The channel's gap, which the barrier for electrons subtracts, is unchecked, as are the density, the permittivity and the bonds.", "properties": {}}, "caveats": ["The potential feels no long-range field, and it sets where the ions near the interface end up, and so the interface's dipole. Melting eight pairs again in r²SCAN moved their mean barriers by up to 0.7 eV, and the standard errors leave that out.", "A stack has a gap if r²SCAN gives it over 0.3 eV at its one k-point. The others are averaged in, and the mean is unsound if they are the majority.", "By our own rule, a cell is partly crystallised if its cations' strongest Bragg peak is over half a perfect crystal's. Glassy ones have 0.15 to 0.4 of it, and some lie between.", "The hybrid's gaps of these glasses can miss those of real films by about 2 eV either way. Silica's is 9.9 eV against a measured 8.9 (Afanas'ev and Stesmans, 2000)."], "against_photoemission": "This very pair wasn't compared. In the check's SiO₂ on 3C-SiC, the insulator's conduction edge over the channel's valence edge is within 0.1 eV of one group's measured value, and the barrier for holes is 1.09 eV above what follows from that group's gap of the insulator. This design may miss by another amount.", "this_stack": {"electron_barrier_ev": 2.876, "hole_barrier_ev": 1.657, "r2scan_gap_at_one_k_point_ev": 2.487}, "mean_of_all_stacks": {"electron_barrier_ev": 3.373, "hole_barrier_ev": 1.16, "percent_with_a_gap": 100.0}, "partly_crystallised": false, "strongest_bragg_peak_of_the_cations": 0.254, "mean_atom_of_the_channel_faces": {"bonds_to_insulator_anions": 2.05, "bonds_to_insulator_cations": 0.0, "bonds_along_the_face": 0.0, "share_with_under_four_bonds": 0.0}, "largest_force_left_ev_angstrom": 0.167, "quench_ps": 13.8, "structure_from_learned_potential": {"lattice_angstrom": [[8.708, 4.354, 0.0], [-4.354, 8.708, 0.0], [0.0, 0.0, 29.534]], "sites_fractional": [["Si", 0.0052, 0.0025, 0.4374], ["Si", 0.2841, 0.0981, 0.4354], ["Si", 0.199, 0.4, 0.435], ["Si", 0.4721, 0.5044, 0.4481], ["Si", 0.3729, 0.7997, 0.4417], ["Si", 0.7289, 0.8911, 0.449], ["Si", 0.5692, 0.1786, 0.4506], ["Si", 0.9195, 0.3053, 0.443], ["Si", 0.8266, 0.6032, 0.4427], ["Si", 0.1012, 0.6989, 0.4349], ["C", 0.2441, 0.2491, 0.4009], ["C", 0.3424, 0.9475, 0.4031], ["C", 0.4474, 0.6531, 0.4074], ["C", 0.5502, 0.3499, 0.4132], ["C", 0.645, 0.0401, 0.4112], ["C", 0.7561, 0.7466, 0.4073], ["C", 0.8555, 0.45, 0.4063], ["C", 0.9506, 0.1539, 0.4048], ["C", 0.0501, 0.8517, 0.4021], ["C", 0.1503, 0.5497, 0.4007], ["Si", 0.0961, 0.2001, 0.3659], ["Si", 0.1981, 0.8993, 0.3658], ["Si", 0.3026, 0.6011, 0.367], ["Si", 0.4027, 0.3004, 0.3691], ["Si", 0.5005, 0.9962, 0.3696], ["Si", 0.6011, 0.6998, 0.3703], ["Si", 0.6989, 0.3992, 0.3717], ["Si", 0.7947, 0.0998, 0.3705], ["Si", 0.8986, 0.7998, 0.3673], ["Si", 0.9988, 0.4993, 0.3665], ["C", 0.15, 0.05, 0.3317], ["C", 0.45, 0.15, 0.3317], ["C", 0.35, 0.45, 0.3317], ["C", 0.65, 0.55, 0.3317], ["C", 0.55, 0.85, 0.3317], ["C", 0.85, 0.95, 0.3317], ["C", 0.75, 0.25, 0.3317], ["C", 0.05, 0.35, 0.3317], ["C", 0.95, 0.65, 0.3317], ["C", 0.25, 0.75, 0.3317], ["Si", 0.0, 0.0, 0.2949], ["Si", 0.3, 0.1, 0.2949], ["Si", 0.2, 0.4, 0.2949], ["Si", 0.5, 0.5, 0.2949], ["Si", 0.4, 0.8, 0.2949], ["Si", 0.7, 0.9, 0.2949], ["Si", 0.6, 0.2, 0.2949], ["Si", 0.9, 0.3, 0.2949], ["Si", 0.8, 0.6, 0.2949], ["Si", 0.1, 0.7, 0.2949], ["C", 0.25, 0.25, 0.258], ["C", 0.35, 0.95, 0.258], ["C", 0.45, 0.65, 0.258], ["C", 0.55, 0.35, 0.258], ["C", 0.65, 0.05, 0.258], ["C", 0.75, 0.75, 0.258], ["C", 0.85, 0.45, 0.258], ["C", 0.95, 0.15, 0.258], ["C", 0.05, 0.85, 0.258], ["C", 0.15, 0.55, 0.258], ["Si", 0.1, 0.2, 0.2211], ["Si", 0.2, 0.9, 0.2211], ["Si", 0.3, 0.6, 0.2211], ["Si", 0.4, 0.3, 0.2211], ["Si", 0.5, 1.0, 0.2211], ["Si", 0.6, 0.7, 0.2211], ["Si", 0.7, 0.4, 0.2211], ["Si", 0.8, 0.1, 0.2211], ["Si", 0.9, 0.8, 0.2211], ["Si", 1.0, 0.5, 0.2211], ["C", 0.15, 0.05, 0.1843], ["C", 0.45, 0.15, 0.1843], ["C", 0.35, 0.45, 0.1843], ["C", 0.65, 0.55, 0.1843], ["C", 0.55, 0.85, 0.1843], ["C", 0.85, 0.95, 0.1843], ["C", 0.75, 0.25, 0.1843], ["C", 0.05, 0.35, 0.1843], ["C", 0.95, 0.65, 0.1843], ["C", 0.25, 0.75, 0.1843], ["Si", 0.0, 0.0, 0.1474], ["Si", 0.3, 0.1, 0.1474], ["Si", 0.2, 0.4, 0.1474], ["Si", 0.5, 0.5, 0.1474], ["Si", 0.4, 0.8, 0.1474], ["Si", 0.7, 0.9, 0.1474], ["Si", 0.6, 0.2, 0.1474], ["Si", 0.9, 0.3, 0.1474], ["Si", 0.8, 0.6, 0.1474], ["Si", 0.1, 0.7, 0.1474], ["C", 0.25, 0.25, 0.1106], ["C", 0.35, 0.95, 0.1106], ["C", 0.45, 0.65, 0.1106], ["C", 0.55, 0.35, 0.1106], ["C", 0.65, 0.05, 0.1106], ["C", 0.75, 0.75, 0.1106], ["C", 0.85, 0.45, 0.1106], ["C", 0.95, 0.15, 0.1106], ["C", 0.05, 0.85, 0.1106], ["C", 0.15, 0.55, 0.1106], ["Si", 0.0995, 0.2013, 0.0755], ["Si", 0.2019, 0.8989, 0.0736], ["Si", 0.2955, 0.6038, 0.0718], ["Si", 0.3973, 0.2987, 0.0755], ["Si", 0.5037, 0.9974, 0.0721], ["Si", 0.6004, 0.7032, 0.0728], ["Si", 0.7004, 0.3978, 0.0749], ["Si", 0.7957, 0.099, 0.0735], ["Si", 0.9014, 0.7997, 0.0739], ["Si", 0.0043, 0.5017, 0.073], ["C", 0.1479, 0.0527, 0.04], ["C", 0.4488, 0.151, 0.0389], ["C", 0.3404, 0.4439, 0.0377], ["C", 0.6533, 0.5481, 0.0391], ["C", 0.5562, 0.8508, 0.0299], ["C", 0.8488, 0.95, 0.0373], ["C", 0.743, 0.2482, 0.0349], ["C", 0.0499, 0.3482, 0.037], ["C", 0.9568, 0.6517, 0.0342], ["C", 0.2541, 0.7567, 0.0326], ["Si", 0.9962, 0.0174, 0.0041], ["Si", 0.2995, 0.0919, 0.0049], ["Si", 0.2015, 0.3696, 0.9983], ["Si", 0.4965, 0.4982, 0.0085], ["Si", 0.411, 0.8021, 0.9865], ["Si", 0.7222, 0.8765, 0.9961], ["Si", 0.5797, 0.2218, 0.9999], ["Si", 0.8981, 0.3, 0.002], ["Si", 0.8051, 0.5863, 0.002], ["Si", 0.0974, 0.7389, 0.9967], ["O", 0.1061, 0.9293, 0.6159], ["O", 0.1051, 0.0863, 0.7863], ["La", 0.1869, 0.6587, 0.6121], ["O", 0.7516, 0.9592, 0.9478], ["Si", 0.1856, 0.2183, 0.8143], ["O", 0.817, 0.6988, 0.8068], ["O", 0.4413, 0.6222, 0.9783], ["O", 0.8772, 0.899, 0.657], ["O", 0.16, 0.7431, 0.6862], ["O", 0.2401, 0.2363, 0.6149], ["O", 0.9585, 0.7107, 0.5966], ["O", 0.5804, 0.1844, 0.7949], ["Si", 0.8188, 0.8074, 0.7649], ["O", 0.0467, 0.5326, 0.732], ["O", 0.7143, 0.5029, 0.6547], ["Si", 0.6736, 0.1043, 0.7563], ["O", 0.2743, 0.804, 0.5552], ["La", 0.0965, 0.6034, 0.8122], ["O", 0.2603, 0.2272, 0.9759], ["La", 0.3929, 0.3004, 0.675], ["O", 0.5421, 0.3714, 0.9753], ["O", 0.3265, 0.4414, 0.4665], ["O", 0.2824, 0.6244, 0.7592], ["O", 0.6909, 0.5663, 0.5689], ["O", 0.4312, 0.0169, 0.5568], ["O", 0.0457, 0.4483, 0.6165], ["O", 0.7537, 0.5639, 0.4902], ["O", 0.1423, 0.6833, 0.9471], ["O", 0.9801, 0.8655, 0.7627], ["La", 0.674, 0.087, 0.5686], ["O", 0.4064, 0.1514, 0.4667], ["O", 0.5055, 0.7426, 0.8391], ["O", 0.2574, 0.1472, 0.8569], ["O", 0.5185, 0.3963, 0.7388], ["O", 0.5629, 0.1254, 0.9558], ["La", 0.9061, 0.4319, 0.5446], ["O", 0.1466, 0.0498, 0.4668], ["O", 0.7607, 0.7142, 0.7239], ["O", 0.719, 0.9455, 0.7701], ["La", 0.8761, 0.3906, 0.702], ["Si", 0.1915, 0.6008, 0.7138], ["O", 0.8385, 0.2896, 0.4886], ["Si", 0.481, 0.9704, 0.6847], ["Si", 0.9475, 0.8748, 0.6071], ["O", 0.8743, 0.9587, 0.4674], ["La", 0.8209, 0.3833, 0.8612], ["O", 0.6065, 0.0015, 0.8763], ["O", 0.1488, 0.4307, 0.9502], ["O", 0.5672, 0.9692, 0.6374], ["O", 0.5107, 0.5805, 0.4958], ["Si", 0.4238, 0.8586, 0.5408], ["O", 0.9739, 0.6512, 0.4664], ["La", 0.6845, 0.7539, 0.6498], ["O", 0.4651, 0.8033, 0.9315], ["O", 0.4436, 0.8657, 0.4854], ["O", 0.4866, 0.4178, 0.614], ["O", 0.0371, 0.884, 0.9744], ["O", 0.0734, 0.3415, 0.8196], ["O", 0.2391, 0.562, 0.8753], ["O", 0.6353, 0.1526, 0.4987], ["O", 0.8697, 0.9566, 0.5682], ["O", 0.328, 0.0365, 0.6827], ["La", 0.3678, 0.9412, 0.8763], ["O", 0.9522, 0.1587, 0.9761], ["O", 0.2319, 0.741, 0.4649], ["La", 0.0918, 0.9862, 0.6957], ["O", 0.3322, 0.961, 0.9729], ["O", 0.0208, 0.2258, 0.6675], ["O", 0.0148, 0.2238, 0.5727], ["O", 0.9203, 0.9502, 0.846], ["O", 0.5641, 0.0903, 0.7142], ["Si", 0.1233, 0.5527, 0.9144], ["O", 0.7357, 0.3151, 0.5913], ["Si", 0.478, 0.3189, 0.7864], ["O", 0.5462, 0.7608, 0.5605], ["O", 0.0691, 0.3574, 0.4664], ["O", 0.767, 0.2109, 0.9044], ["O", 0.7603, 0.7224, 0.9721], ["O", 0.8519, 0.4437, 0.9743], ["Si", 0.6367, 0.6605, 0.5221], ["O", 0.1702, 0.8457, 0.8276], ["O", 0.7019, 0.5558, 0.887], ["O", 0.9813, 0.5536, 0.8863], ["Si", 0.675, 0.0824, 0.9177], ["O", 0.3152, 0.2702, 0.7797], ["O", 0.5073, 0.4322, 0.8249], ["La", 0.4735, 0.5633, 0.8956], ["Si", 0.6459, 0.4463, 0.6074], ["Si", 0.0452, 0.9444, 0.8118], ["O", 0.2668, 0.5039, 0.6768], ["La", 0.7519, 0.7921, 0.8781], ["O", 0.497, 0.8149, 0.7041], ["O", 0.6889, 0.8074, 0.4951], ["La", 0.5222, 0.6494, 0.7702], ["O", 0.7998, 0.2026, 0.7425], ["Si", 0.0813, 0.285, 0.6194], ["La", 0.1939, 0.0609, 0.5572]]}, "structure_after_r2scan": {"lattice_angstrom": [[8.708, 4.354, 0.0], [-4.354, 8.708, 0.0], [0.0, 0.0, 29.534]], "sites_fractional": [["Si", 0.0065, 0.0015, 0.4385], ["Si", 0.2847, 0.0965, 0.4349], ["Si", 0.2022, 0.401, 0.4343], ["Si", 0.4749, 0.5025, 0.4478], ["Si", 0.3773, 0.7985, 0.4409], ["Si", 0.7311, 0.8864, 0.4506], ["Si", 0.566, 0.1927, 0.4518], ["Si", 0.9219, 0.2991, 0.4452], ["Si", 0.8293, 0.6002, 0.442], ["Si", 0.1047, 0.6996, 0.4353], ["C", 0.2459, 0.2486, 0.4009], ["C", 0.3432, 0.9467, 0.4029], ["C", 0.4486, 0.6517, 0.4071], ["C", 0.547, 0.3511, 0.4115], ["C", 0.6457, 0.0431, 0.4143], ["C", 0.757, 0.7454, 0.4074], ["C", 0.8565, 0.4448, 0.407], ["C", 0.9525, 0.1523, 0.4053], ["C", 0.0511, 0.8514, 0.4026], ["C", 0.1519, 0.5507, 0.4005], ["Si", 0.0967, 0.2002, 0.3662], ["Si", 0.1986, 0.8992, 0.3659], ["Si", 0.3035, 0.6012, 0.3669], ["Si", 0.4029, 0.3008, 0.3686], ["Si", 0.5018, 0.9976, 0.3705], ["Si", 0.6018, 0.6994, 0.3703], ["Si", 0.699, 0.3985, 0.3717], ["Si", 0.7954, 0.0998, 0.3716], ["Si", 0.8994, 0.8, 0.3676], ["Si", 0.9994, 0.4982, 0.367], ["C", 0.15, 0.05, 0.3317], ["C", 0.45, 0.15, 0.3317], ["C", 0.35, 0.45, 0.3317], ["C", 0.65, 0.55, 0.3317], ["C", 0.55, 0.85, 0.3317], ["C", 0.85, 0.95, 0.3317], ["C", 0.75, 0.25, 0.3317], ["C", 0.05, 0.35, 0.3317], ["C", 0.95, 0.65, 0.3317], ["C", 0.25, 0.75, 0.3317], ["Si", 0.0, 0.0, 0.2949], ["Si", 0.3, 0.1, 0.2949], ["Si", 0.2, 0.4, 0.2949], ["Si", 0.5, 0.5, 0.2949], ["Si", 0.4, 0.8, 0.2949], ["Si", 0.7, 0.9, 0.2949], ["Si", 0.6, 0.2, 0.2949], ["Si", 0.9, 0.3, 0.2949], ["Si", 0.8, 0.6, 0.2949], ["Si", 0.1, 0.7, 0.2949], ["C", 0.25, 0.25, 0.258], ["C", 0.35, 0.95, 0.258], ["C", 0.45, 0.65, 0.258], ["C", 0.55, 0.35, 0.258], ["C", 0.65, 0.05, 0.258], ["C", 0.75, 0.75, 0.258], ["C", 0.85, 0.45, 0.258], ["C", 0.95, 0.15, 0.258], ["C", 0.05, 0.85, 0.258], ["C", 0.15, 0.55, 0.258], ["Si", 0.1, 0.2, 0.2211], ["Si", 0.2, 0.9, 0.2211], ["Si", 0.3, 0.6, 0.2211], ["Si", 0.4, 0.3, 0.2211], ["Si", 0.5, 1.0, 0.2211], ["Si", 0.6, 0.7, 0.2211], ["Si", 0.7, 0.4, 0.2211], ["Si", 0.8, 0.1, 0.2211], ["Si", 0.9, 0.8, 0.2211], ["Si", 1.0, 0.5, 0.2211], ["C", 0.15, 0.05, 0.1843], ["C", 0.45, 0.15, 0.1843], ["C", 0.35, 0.45, 0.1843], ["C", 0.65, 0.55, 0.1843], ["C", 0.55, 0.85, 0.1843], ["C", 0.85, 0.95, 0.1843], ["C", 0.75, 0.25, 0.1843], ["C", 0.05, 0.35, 0.1843], ["C", 0.95, 0.65, 0.1843], ["C", 0.25, 0.75, 0.1843], ["Si", 0.0, 0.0, 0.1474], ["Si", 0.3, 0.1, 0.1474], ["Si", 0.2, 0.4, 0.1474], ["Si", 0.5, 0.5, 0.1474], ["Si", 0.4, 0.8, 0.1474], ["Si", 0.7, 0.9, 0.1474], ["Si", 0.6, 0.2, 0.1474], ["Si", 0.9, 0.3, 0.1474], ["Si", 0.8, 0.6, 0.1474], ["Si", 0.1, 0.7, 0.1474], ["C", 0.25, 0.25, 0.1106], ["C", 0.35, 0.95, 0.1106], ["C", 0.45, 0.65, 0.1106], ["C", 0.55, 0.35, 0.1106], ["C", 0.65, 0.05, 0.1106], ["C", 0.75, 0.75, 0.1106], ["C", 0.85, 0.45, 0.1106], ["C", 0.95, 0.15, 0.1106], ["C", 0.05, 0.85, 0.1106], ["C", 0.15, 0.55, 0.1106], ["Si", 0.0998, 0.2024, 0.0752], ["Si", 0.2015, 0.898, 0.0732], ["Si", 0.2953, 0.6037, 0.0715], ["Si", 0.3974, 0.2993, 0.0753], ["Si", 0.5039, 0.998, 0.072], ["Si", 0.6004, 0.704, 0.0726], ["Si", 0.6996, 0.399, 0.0745], ["Si", 0.7955, 0.1, 0.0734], ["Si", 0.901, 0.8007, 0.0741], ["Si", 0.0041, 0.5026, 0.0729], ["C", 0.1484, 0.053, 0.0408], ["C", 0.4492, 0.1517, 0.0392], ["C", 0.3418, 0.4448, 0.0379], ["C", 0.6522, 0.5495, 0.039], ["C", 0.5574, 0.8527, 0.0304], ["C", 0.8489, 0.9514, 0.0381], ["C", 0.7428, 0.2493, 0.035], ["C", 0.051, 0.3506, 0.0367], ["C", 0.9554, 0.6533, 0.0355], ["C", 0.2526, 0.7545, 0.0321], ["Si", 0.997, 0.0183, 0.0052], ["Si", 0.2991, 0.0922, 0.0057], ["Si", 0.2046, 0.3715, 0.9982], ["Si", 0.4956, 0.5004, 0.0076], ["Si", 0.4139, 0.8054, 0.9869], ["Si", 0.723, 0.88, 0.9964], ["Si", 0.5794, 0.2226, 0.0], ["Si", 0.8982, 0.3017, 0.002], ["Si", 0.8051, 0.5899, 0.0026], ["Si", 0.093, 0.7373, 0.9971], ["O", 0.1313, 0.9789, 0.61], ["O", 0.1569, 0.0984, 0.7847], ["La", 0.2082, 0.7087, 0.6108], ["O", 0.7573, 0.9659, 0.949], ["Si", 0.2462, 0.2293, 0.8099], ["O", 0.8431, 0.7263, 0.803], ["O", 0.441, 0.6256, 0.9775], ["O", 0.9194, 0.9533, 0.6613], ["O", 0.2007, 0.7856, 0.686], ["O", 0.3037, 0.277, 0.6065], ["O", 0.9737, 0.759, 0.603], ["O", 0.6678, 0.2291, 0.7912], ["Si", 0.8589, 0.8344, 0.761], ["O", 0.0877, 0.5622, 0.7252], ["O", 0.725, 0.5465, 0.657], ["Si", 0.7335, 0.1344, 0.7497], ["O", 0.2979, 0.8418, 0.5524], ["La", 0.1327, 0.6045, 0.8088], ["O", 0.2585, 0.2262, 0.9769], ["La", 0.4259, 0.3304, 0.6767], ["O", 0.5422, 0.3722, 0.9755], ["O", 0.3283, 0.4408, 0.4666], ["O", 0.3205, 0.6492, 0.7571], ["O", 0.7165, 0.5623, 0.5673], ["O", 0.4894, 0.0181, 0.5523], ["O", 0.1052, 0.4858, 0.6049], ["O", 0.759, 0.5521, 0.4887], ["O", 0.113, 0.6789, 0.9465], ["O", 0.0211, 0.8867, 0.7612], ["La", 0.6894, 0.148, 0.5698], ["O", 0.4056, 0.1433, 0.4683], ["O", 0.5368, 0.7613, 0.8377], ["O", 0.3019, 0.1634, 0.8559], ["O", 0.5616, 0.4323, 0.7397], ["O", 0.5643, 0.1259, 0.9558], ["La", 0.9466, 0.4466, 0.5399], ["O", 0.1487, 0.0501, 0.4668], ["O", 0.7994, 0.7469, 0.7194], ["O", 0.7664, 0.977, 0.7667], ["La", 0.9224, 0.4169, 0.6909], ["Si", 0.2327, 0.6375, 0.7103], ["O", 0.8636, 0.2711, 0.4945], ["Si", 0.5176, 0.0075, 0.6846], ["Si", 0.9714, 0.9274, 0.609], ["O", 0.8757, 0.9576, 0.4684], ["La", 0.8107, 0.3941, 0.8608], ["O", 0.6304, 0.0185, 0.8751], ["O", 0.1684, 0.434, 0.949], ["O", 0.6004, 0.0053, 0.6368], ["O", 0.5187, 0.572, 0.4958], ["Si", 0.456, 0.863, 0.538], ["O", 0.9769, 0.65, 0.4666], ["La", 0.7262, 0.7959, 0.6464], ["O", 0.474, 0.8122, 0.9326], ["O", 0.4636, 0.8592, 0.4824], ["O", 0.5696, 0.3594, 0.6136], ["O", 0.0382, 0.8856, 0.976], ["O", 0.1496, 0.3632, 0.8088], ["O", 0.26, 0.5864, 0.8785], ["O", 0.6186, 0.2284, 0.5007], ["O", 0.8607, 0.9907, 0.5752], ["O", 0.3658, 0.0773, 0.6825], ["La", 0.3911, 0.9506, 0.8745], ["O", 0.9536, 0.1592, 0.9777], ["O", 0.2361, 0.7428, 0.4652], ["La", 0.125, 0.0286, 0.6962], ["O", 0.3328, 0.9605, 0.9747], ["O", 0.098, 0.2745, 0.6627], ["O", 0.0727, 0.252, 0.5678], ["O", 0.9615, 0.972, 0.8447], ["O", 0.6026, 0.1259, 0.7147], ["Si", 0.1345, 0.552, 0.9126], ["O", 0.8315, 0.356, 0.606], ["Si", 0.5376, 0.3403, 0.7852], ["O", 0.5516, 0.7438, 0.5603], ["O", 0.0725, 0.3615, 0.4656], ["O", 0.7732, 0.2286, 0.9108], ["O", 0.7611, 0.7267, 0.9735], ["O", 0.8535, 0.4476, 0.9755], ["Si", 0.6476, 0.6487, 0.5219], ["O", 0.2048, 0.8562, 0.8272], ["O", 0.7277, 0.5839, 0.8889], ["O", 0.0067, 0.5299, 0.8788], ["Si", 0.6858, 0.0936, 0.9196], ["O", 0.3868, 0.2647, 0.7779], ["O", 0.5569, 0.44, 0.8284], ["La", 0.4961, 0.5861, 0.8944], ["Si", 0.7001, 0.4587, 0.6115], ["Si", 0.086, 0.9597, 0.8101], ["O", 0.3142, 0.549, 0.6718], ["La", 0.7833, 0.8169, 0.8738], ["O", 0.5323, 0.8531, 0.7045], ["O", 0.7033, 0.7972, 0.4971], ["La", 0.5611, 0.6831, 0.7654], ["O", 0.8627, 0.2161, 0.7288], ["Si", 0.145, 0.3238, 0.6118], ["La", 0.2545, 0.0961, 0.5523]]}, "definitions": "The barrier for holes is the channel's valence edge less the insulator's, and that for electrons is the insulator's conduction edge less the channel's. By our own rule, the glass's valence edge passes over one filled level for every 20 anions, which in oxides usually puts it 0.2 to 0.7 eV under the highest, and with nitrogen can put it further. Its conduction edge passes over up to as many empty levels that are spread over fewer than ten atoms.", "run_times": ["r²SCAN and HSE06 on the channel's crystal in our DFT code (8 atoms): 9 s on 16 vCPUs (AMD EPYC).", "melt, quench and vibrations of the glass with PET-MAD, 6 runs (99 atoms): 2,179 to 2,580 s each on 4 vCPUs (AMD EPYC).", "r²SCAN relaxation of the glass in our DFT code, 6 runs (99 atoms): 121 to 336 s each on 16 vCPUs (AMD EPYC, Intel Xeon).", "levels of the glass in our DFT code, once with HSE06 and twice with dielectric-dependent PBE0, 6 runs (99 atoms): 197 to 767 s each on 16 vCPUs (AMD EPYC, Intel Xeon).", "melt and quench of the insulator on the channel with PET-MAD, 10 runs (227 atoms): 1,191 to 1,538 s each on 16 vCPUs (AMD EPYC, Intel Xeon).", "r²SCAN relaxation of the stack in our DFT code, 10 runs (227 atoms): 80 to 244 s each on 16 vCPUs (AMD EPYC, Intel Xeon)."]}